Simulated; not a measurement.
{"formula": "CeSc3Ru3", "space_group": "R3m", "property": "Bader charges", "method": {"name": "r²SCAN, with Bader's analysis of the density", "program": "our DFT code", "known_error": "In our tests on over 100 crystals, our DFT code's and VASP's mean charges of an element differed by 0.01 e in the median, and by about 0.3 e at most, in perchlorates, where our DFT code's match a calculation with all the electrons."}, "notes": ["A Bader charge is not an oxidation state: in a salt it's usually smaller, and in an alloy it also counts how the atoms share the space.", "Our own script averages the atoms' charges, and gives any maximum of the density on a bond between two like atoms of a non-metal or metalloid to those atoms.", "Electrons between the atoms, as in an electride, count as an atom's unless the density has a maximum there.", "The remaining notes are on the crystal's structure and ground state.", "r²SCAN leaves the 4f electron of trivalent Ce at the Fermi level, which can make an insulator a metal. A partly filled 4f shell has several states in r²SCAN, and a calculation can end in one that is up to 0.1 eV per atom above the lowest."], "values": {"mean_charges_e": {"Ce": 0.87, "Sc": 1.46, "Ru": -1.75}, "mean_basin_volumes_Å3": {"Ce": 20.0, "Sc": 11.8, "Ru": 25.9}}, "structure": {"cell": {"a": 9.025, "c": 5.651}, "sites": [["Ce", "3a", 0, 0, 0], ["Sc", "9b", 0.1374, 0.8626, 0.4637], ["Ru", "9b", 0.1599, 0.8401, 0.9467]], "relaxed_in": "r²SCAN", "starting_structure": "a calculated one from the Alexandria database"}, "ground_state": {"method": "r²SCAN", "program": "our DFT code", "energy_above_hull_meV_per_atom": 4, "magnetic_order": "none"}, "run_times": {"this_property": ["Our DFT code, r²SCAN single point with Bader charges (7 atoms, 9×9×9 k-mesh): 75 s on 4 vCPUs (Intel Xeon)."]}}